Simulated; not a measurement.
{"formula": "Mn3Sb5O9I3", "space_group": "P-1", "property": "Mössbauer parameters", "of": {"nucleus": "121Sb"}, "method": {"name": "r²SCAN+rVV10", "program": "dft", "known_error": "In our tests its isomer shifts missed 16 measured ones by 0.5 mm/s on average, and its quadrupole couplings missed 83 measured ones of various elements, three of them Sb's, by 10% in the median."}, "notes": ["The hyperfine field rests on the calculated magnetic order, leaves out its orbital and dipolar parts, and isn't given as a value. At Sb in Pd₂MnSb it was 15% too large (Phys. Rev. C 13, OSTI 7362589).", "The isomer shift is against InSb, from the density at the nucleus by a straight line that is fitted to the measured shifts of 16 sites. In our tests that line put InSb itself at +0.47 mm/s, and not at zero. How well it ranks similar crystals hasn't been tested.", "Spin–orbit coupling is left out, which can move the gradients at and beside Sb and I. In our tests it moved some heavy elements' by next to nothing, and Bi's in Bi₂Se₃ by over half.", "The gradients are those of the magnetic state, whose order, uneven filling of the orbitals or slight distortion can give a site a gradient or an asymmetry that the structure's symmetry forbids.", "The remaining notes are on the crystal's structure and ground state.", "In our tests on oxides, the gap in r²SCAN with a U missed measured ones by 0.5 eV on average, and was about as often too wide as too narrow.", "r²SCAN+U+rVV10 can choose the wrong magnetic order, or give one to a crystal that really has none."], "structure": {"cell": {"a": 8.167, "b": 8.793, "c": 12.284, "alpha": 77.63, "beta": 84.8, "gamma": 69.67}, "sites": [["Mn", "2i", 0.0212, 0.4716, 0.1297], ["Mn", "2i", 0.2931, 0.5105, 0.6451], ["Mn", "2i", 0.3914, 0.4058, 0.9347], ["Sb", "2i", 0.1214, 0.3127, 0.4985], ["Sb", "2i", 0.1833, 0.7765, 0.98], ["Sb", "2i", 0.215, 0.1686, 0.7991], ["Sb", "2i", 0.2409, 0.6644, 0.2584], ["Sb", "2i", 0.4709, 0.2818, 0.2476], ["O", "2i", 0.0257, 0.7601, 0.135], ["O", "2i", 0.0808, 0.2668, 0.6593], ["O", "2i", 0.1387, 0.5328, 0.5132], ["O", "2i", 0.1465, 0.565, 0.9804], ["O", "2i", 0.2188, 0.4469, 0.2357], ["O", "2i", 0.2308, 0.3869, 0.8043], ["O", "2i", 0.351, 0.7021, 0.1056], ["O", "2i", 0.4371, 0.6476, 0.9045], ["O", "2i", 0.4926, 0.4758, 0.2954], ["I", "2i", 0.0932, 0.8378, 0.6813], ["I", "2i", 0.2846, 0.1302, 0.0807], ["I", "2i", 0.4821, 0.8055, 0.4251]], "relaxed_in": "r²SCAN+U+rVV10 (U = 1.7 eV on Mn)", "starting_structure": "a calculated one from the Materials Project"}, "values": {"sites": {"Sb1": {"isomer_shift_mm_per_s": -4.04, "quadrupole_coupling_mm_per_s": 15.97, "Vzz_1e21_V_per_m2": -36.4, "asymmetry": 0.22, "Vzz_axis": "at 46° to its shortest bond (to O)", "contact_hyperfine_field_T": null}, "Sb2": {"isomer_shift_mm_per_s": -3.54, "quadrupole_coupling_mm_per_s": 16.18, "Vzz_1e21_V_per_m2": -36.9, "asymmetry": 0.49, "Vzz_axis": "at 44° to its shortest bond (to O)", "contact_hyperfine_field_T": null}, "Sb3": {"isomer_shift_mm_per_s": -3.02, "quadrupole_coupling_mm_per_s": 16.62, "Vzz_1e21_V_per_m2": -37.9, "asymmetry": 0.2, "Vzz_axis": "at 48° to its shortest bond (to O)", "contact_hyperfine_field_T": null}, "Sb4": {"isomer_shift_mm_per_s": -5.4, "quadrupole_coupling_mm_per_s": 15.4, "Vzz_1e21_V_per_m2": -35.1, "asymmetry": 0.18, "Vzz_axis": "at 50° to its shortest bond (to O)", "contact_hyperfine_field_T": null}, "Sb5": {"isomer_shift_mm_per_s": -3.6, "quadrupole_coupling_mm_per_s": 15.89, "Vzz_1e21_V_per_m2": -36.2, "asymmetry": 0.35, "Vzz_axis": "at 44° to its shortest bond (to O)", "contact_hyperfine_field_T": null}}, "mean_isomer_shift_mm_per_s": -3.92}, "ground_state": {"method": "r²SCAN+U+rVV10", "program": "dft", "energy_above_hull_meV_per_atom": 0, "magnetic_order": "antiferromagnetic"}, "notes_on_the_results": {"notes": ["The parameters are for atoms at rest. Velocities are for the γ ray of 37.13 keV. They are calculated without the U, on the structure and in the magnetic order that r²SCAN+U+rVV10 gave. The coupling is eQVzz, for the ground level's tabulated quadrupole moment Q of −543 mb (Stone, IAEA, INDC(NDS)-0833, 2021). A site's number counts its element's sites in the structure's order.", "At Sb1 the calculation gives a contact hyperfine field of zero.", "At Sb2 the calculation gives a contact hyperfine field of size 2.0 T.", "At Sb3 the calculation gives a contact hyperfine field of size 1.7 T.", "At Sb4 the calculation gives a contact hyperfine field of size 1.2 T.", "At Sb5 the calculation gives a contact hyperfine field of size 0.1 T.", "By Löwdin's projections, Sb1's valence shell holds 1.73 s and 1.97 p electrons, of which the p orbital along the axis of Vzz holds 0.85 electrons, and the two across it 0.56 each on average; Sb2's valence shell holds 1.70 s and 1.97 p electrons, of which the p orbital along the axis of Vzz holds 0.87 electrons, and the two across it 0.55 each on average; Sb3's valence shell holds 1.70 s and 2.01 p electrons, of which the p orbital along the axis of Vzz holds 0.88 electrons, and the two across it 0.56 each on average. These counts move charge from anions to cations, so they compare only between sites with like neighbours, and to about 0.03 electron. In our tests such counts followed large changes of a gradient, but not always those of about 10%. In a few test crystals an s electron was worth about −19 mm/s of shift, and a p electron +1."]}, "run_times": {"this_property": ["r²SCAN+rVV10 single point, 2 runs (40 atoms, spin-polarised): 36 s (18 k-points) and 1.8 min (60 k-points) on 16 vCPUs (AMD EPYC).", "r²SCAN+rVV10 single point with electric field gradients (40 atoms, 60 k-points, spin-polarised): 5.3 min on 16 vCPUs (AMD EPYC).", "r²SCAN+rVV10 single point (40 atoms, 60 k-points, spin-polarised): 8.2 min on 16 vCPUs (AMD EPYC).", "Together these used 4.2 vCPU-hours."]}}